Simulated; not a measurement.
{"property": "hyperfine couplings of a paramagnetic defect, as ESR and ENDOR would see them", "host": "bulk hexagonal BN", "formula": "BN", "defect": "O on a site of N next to O on a site of N", "symbol": "O_N–O_N", "charge": 1, "spin_S": "1/2", "method": "Every coupling is calculated by DFT, and not measured, in the plane-wave PAW program VASP 6.6.1 (a patched build), with the tensors as in Szász, Hornos, Marsman and Gali (Phys. Rev. B 88, 075202). Each is under its method's name: the screened hybrid HSE06; DD-PBE0, an unscreened hybrid with a share of 1/ε∞ = 0.262 of exact exchange (with ε∞ from r²SCAN in our DFT code); the meta-GGA r²SCAN; or the GGA PBEsol. With less exact exchange a trapped carrier tends to spread further. The cell has 168 sites, on the measured lattice (Wyckoff, Crystal Structures, volume 1, 1963), with the Γ point alone, a cutoff of 400 eV and the PAW files B, N and O. The starting structure and the spin came from an earlier search over sites, shapes and spins, in r²SCAN and HSE06 in our DFT code. HSE06 relaxed it at that spin, aiming at forces under 0.05 eV/Å. Each method was then made self-consistent at that one structure and spin, from HSE06's orbitals. The contact term includes VASP's perturbative term for the core's polarisation at B, N and O, which VASP finds with a GGA's potential in every method. The calculation is scalar-relativistic, with no spin–orbit coupling, and so has no g shift and no orbital term. It has no vibrations either. Nuclear spins, moments and abundances are from EasySpin's table, after Stone (IAEA INDC(NDS)-0658 and 0650).", "lab_check": "For nuclei other than transition-metal guests' own, the method passed its check against 73 measured couplings of 45 centres: HSE06's median error in a coupling's size was 7%, with 65 within 30%. DD-PBE0's was 7%, r²SCAN's 10% and PBEsol's 19%. HSE06's median error in 16 measured quadrupole couplings' sizes was 8%, and 58 of 71 centres had the point group of their source's model. Signs weren't checked, and many of the measured values were read from abstracts or from others' tables. Another 8 measured centres have no finished calculation.", "known_error": "In tests in HSE06 on a few centres, the largest coupling of the atom with the most spin changed by up to 7% in a cell twice as large (5 centres, in SiC, AlN, Si₃N₄ and HfO₂), by up to 3% with a higher cutoff and finer grids (9 centres), and by under 1% when relaxed further (10). In the first two of those tests, weaker couplings changed by up to 11% and 6%. All of those were at the Γ point. For five more centres in smaller cells of InGaZnO₄, In₂O₃ and ZnO, three of them at a mean-value point, the higher cutoff and finer grids changed none by over 4%. In narrower gaps the spin reaches further, and the errors are larger: for Se⁺ in Si, in PBEsol, 512 sites on a mesh changed the nearest Si's coupling by about 20%, and a weaker one by over a factor of two. Each PAW file was tested on a few small radicals or free ions, against all-electron X2C in PySCF in the same functional, with the coupling's operator by our own code. Each isotope below has VASP's error in a for the worst test with s-like spin, and for the worst with pure p or d spin, whose a comes from polarisation alone, where there was such a test. Those errors are percentages of the all-electron HSE06 value, and a positive one lies on the side away from zero. With p or d spin, much of r²SCAN's and PBEsol's difference from HSE06 in a is this error in the core's treatment, so b and the atoms' spins compare the functionals more fairly. The field gradients weren't tested in that way. Quadrupole couplings of B, Zn, Ga, Ge and In may be somewhat off. Searching 61 defects again, with three times the random moves, found a lower state at 7 of their 183 stable charges (4%).", "definitions": "Couplings are for H = S·A·I, with the state's whole spin S, and include the sign of the isotope's magnetic moment. The isotropic part a is the contact term. The axial part b is half of the dipolar principal value of largest size, so an axial tensor has a + 2b along its axis and a − b across it. At g = 2, 28.0 MHz splits a line by 1 mT. Vzz is the electric field gradient's principal value of largest size, and η is |Vxx − Vyy|/|Vzz|. In the methods other than HSE06, b and Vzz are from the principal values whose axes lie nearest to HSE06's. An atom's spin is the net spin, in electrons, of all the space that is nearer to it than to any other atom, so a vacancy's is shared among its neighbours. The parts by angular momentum are those within its PAW sphere, which misses much of a diffuse orbital and can take in some of a neighbour's. Places are in Å from the defect's middle. They and the axes are in the Cartesian frame of the primitive cell below. A small v is a vacancy.", "structure_in_HSE06": {"in_words": "One O lies on a 3-fold site of N, with 3 B at 1.45 to 1.56 Å. One O lies on a 3-fold site of N, with 3 B at 1.45 to 1.56 Å. Those two atoms are 2.56 Å apart.", "atoms_as_element_x_y_z_spin": ["O 0.64 1.11 0.00 0.05", "O -0.64 -1.11 0.00 0.05", "B -0.62 1.82 0.03 0.01", "B -1.89 -0.37 0.03 0.01", "B -0.62 -2.58 0.03 0.01", "B 1.92 1.83 0.03 0.01", "B 0.66 -0.38 0.48 0.68"]}, "spin_on_all_atoms_by_element": {"HSE06": {"B": 0.79, "N": 0.11, "O": 0.1}, "DD-PBE0": {"B": 0.79, "N": 0.11, "O": 0.11}, "r²SCAN": {"B": 0.79, "N": 0.1, "O": 0.1}, "PBEsol": {"B": 0.79, "N": 0.11, "O": 0.1}}, "isotopes": {"¹⁷O": {"I": "5/2", "γ/2π_MHz/T": -5.774, "Q_barn": -0.0256, "natural_abundance_percent": 0.038, "tests_on_radicals": {"with s-like spin": {"all_electron_a_in_HSE06_MHz": -275, "VASP's_error_percent": {"HSE06": 3, "r²SCAN": 15, "PBEsol": 6}}, "with pure p spin": {"all_electron_a_in_HSE06_MHz": -58.8, "VASP's_error_percent": {"HSE06": 5, "r²SCAN": 69, "PBEsol": 19}}, "VASP's_error_in_b_in_HSE06_percent": 2}}, "¹¹B": {"I": "3/2", "γ/2π_MHz/T": 13.663, "Q_barn": 0.04059, "natural_abundance_percent": 80.1, "tests_on_radicals": {"with s-like spin": {"all_electron_a_in_HSE06_MHz": 375, "VASP's_error_percent": {"HSE06": 1, "r²SCAN": 2, "PBEsol": 4}}, "with pure p spin": {"all_electron_a_in_HSE06_MHz": -22.0, "VASP's_error_percent": {"HSE06": 99, "r²SCAN": -81, "PBEsol": 5}}, "VASP's_error_in_b_in_HSE06_percent": 2}}, "¹⁴N": {"I": "1", "γ/2π_MHz/T": 3.078, "Q_barn": 0.02044, "natural_abundance_percent": 99.632, "tests_on_radicals": {"with s-like spin": {"all_electron_a_in_HSE06_MHz": 127, "VASP's_error_percent": {"HSE06": 2, "r²SCAN": 13, "PBEsol": 5}}, "with pure p spin": {"all_electron_a_in_HSE06_MHz": 26.2, "VASP's_error_percent": {"HSE06": 6, "r²SCAN": 67, "PBEsol": 22}}, "VASP's_error_in_b_in_HSE06_percent": 3}}}, "about_the_shells": "No symmetry was imposed on the runs. The approximate point group has those of the crystal's operations that keep the nearby atoms within 0.07 Å (0.2 Å in a flexible network, if its bonds match), and the main spins and their couplings within 15%, in HSE06 or on a mesh if one was run. Spins and tensors are averaged over it, since the supercell and its k-point often have less symmetry than the defect. Where they split like nuclei by more than that, the group found is too low. A shell is the nuclei of one element that lie about as far from the defect's middle and whose principal values match within about 5% of the largest, by symmetry or by chance. Its values are their mean, and its place, neighbours and axis are those of one of them. Only the defect's own atoms, those with the most spin and the most strongly coupled are given, and none that lies nearly as close to the defect's image in the next cell. The values are for one frozen structure, whose spin can be gathered on fewer atoms than ESR finds. A real centre that hops or tunnels between like distortions shows their average, and one on another of the host's sites may differ.", "approximate_point_group": "Cs", "shells": [{"nucleus": "¹⁷O", "count": 2, "role": "the defect's own", "place_Å": "0.64 1.11 0.00", "from_the_nearest_atom_with_the_most_spin_Å": 1.56, "neighbours": "3 B at 1.45 to 1.56 Å", "spin_on_each_atom": {"HSE06": 0.053, "DD-PBE0": 0.053, "r²SCAN": 0.052, "PBEsol": 0.05}, "spin_in_its_sphere_in_HSE06": {"s": 0.007, "p": 0.023}, "isotropic_a_MHz": {"HSE06": -66.7, "DD-PBE0": -66.7, "r²SCAN": -74.8, "PBEsol": -66.9}, "core's_part_of_a_in_HSE06_MHz": 3.52, "axial_b_MHz": {"HSE06": -6.68, "DD-PBE0": -6.74, "r²SCAN": -6.84, "PBEsol": -5.78}, "principal_values_in_HSE06_MHz": [-80.1, -60.3, -59.9], "axis_of_b_in_HSE06": "-0.07 -0.39 0.92", "quadrupole_coupling_eQVzz/h_MHz": {"HSE06": 5.71, "DD-PBE0": 5.72, "r²SCAN": 5.4, "PBEsol": 5.34}, "η_in_HSE06": 0.19}, {"nucleus": "¹¹B", "count": 1, "role": "the one with the most spin in HSE06", "place_Å": "0.66 -0.38 0.48", "neighbours": "1 N at 1.46 Å and 2 O at 1.56 Å", "spin_on_each_atom": {"HSE06": 0.681, "DD-PBE0": 0.682, "r²SCAN": 0.68, "PBEsol": 0.638}, "spin_in_its_sphere_in_HSE06": {"s": 0.107, "p": 0.278}, "isotropic_a_MHz": {"HSE06": 526, "DD-PBE0": 526, "r²SCAN": 561, "PBEsol": 481}, "core's_part_of_a_in_HSE06_MHz": -39.3, "axial_b_MHz": {"HSE06": 38.6, "DD-PBE0": 38.7, "r²SCAN": 39.1, "PBEsol": 35.4}, "principal_values_in_HSE06_MHz": [604, 488, 487], "axis_of_b_in_HSE06": "-0.20 0.12 0.97", "quadrupole_coupling_eQVzz/h_MHz": {"HSE06": -2.69, "DD-PBE0": -2.7, "r²SCAN": -2.76, "PBEsol": -2.47}, "η_in_HSE06": 0.66}, {"nucleus": "¹⁴N", "count": 1, "place_Å": "1.88 -1.08 0.12", "from_the_nearest_atom_with_the_most_spin_Å": 1.46, "neighbours": "3 B at 1.44 to 1.46 Å", "spin_on_each_atom": {"HSE06": 0.035, "DD-PBE0": 0.035, "r²SCAN": 0.031, "PBEsol": 0.034}, "spin_in_its_sphere_in_HSE06": {"s": 0.003, "p": 0.012}, "isotropic_a_MHz": {"HSE06": 9.73, "DD-PBE0": 9.75, "r²SCAN": 11.5, "PBEsol": 9.36}, "core's_part_of_a_in_HSE06_MHz": -0.95, "axial_b_MHz": {"HSE06": 1.93, "DD-PBE0": 1.95, "r²SCAN": 2.02, "PBEsol": 1.7}, "principal_values_in_HSE06_MHz": [13.6, 7.88, 7.73], "axis_of_b_in_HSE06": "-0.38 0.22 0.90", "quadrupole_coupling_eQVzz/h_MHz": {"HSE06": -0.8, "DD-PBE0": -0.81, "r²SCAN": -0.75, "PBEsol": -0.62}, "η_in_HSE06": 0.68}, {"nucleus": "¹⁴N", "count": 1, "place_Å": "0.66 -0.41 3.59", "from_the_nearest_atom_with_the_most_spin_Å": 3.11, "neighbours": "3 B at 1.44 Å", "spin_on_each_atom": {"HSE06": 0.045, "DD-PBE0": 0.046, "r²SCAN": 0.047, "PBEsol": 0.045}, "spin_in_its_sphere_in_HSE06": {"s": 0.003, "p": 0.021}, "isotropic_a_MHz": {"HSE06": 9.39, "DD-PBE0": 9.44, "r²SCAN": 11.0, "PBEsol": 9.61}, "core's_part_of_a_in_HSE06_MHz": -1.56, "axial_b_MHz": {"HSE06": 1.93, "DD-PBE0": 1.95, "r²SCAN": 2.1, "PBEsol": 1.77}, "principal_values_in_HSE06_MHz": [13.2, 7.46, 7.46], "axis_of_b_in_HSE06": "0.05 -0.03 1.00", "quadrupole_coupling_eQVzz/h_MHz": {"HSE06": -0.15, "DD-PBE0": -0.17, "r²SCAN": -0.1, "PBEsol": 0.12}, "η_in_HSE06": 0.08}, {"nucleus": "¹⁴N", "count": 1, "place_Å": "-1.83 1.06 0.05", "from_the_nearest_atom_with_the_most_spin_Å": 2.9, "neighbours": "3 B at 1.43 to 1.48 Å", "spin_on_each_atom": {"HSE06": 0.003, "DD-PBE0": 0.003, "r²SCAN": 0.003, "PBEsol": 0.004}, "isotropic_a_MHz": {"HSE06": 1.23, "DD-PBE0": 1.22, "r²SCAN": 1.27, "PBEsol": 1.86}, "core's_part_of_a_in_HSE06_MHz": 0.04, "axial_b_MHz": {"HSE06": 0.23, "DD-PBE0": 0.23, "r²SCAN": 0.22, "PBEsol": 0.22}, "principal_values_in_HSE06_MHz": [1.68, 1.06, 0.95], "axis_of_b_in_HSE06": "0.86 -0.50 0.10", "quadrupole_coupling_eQVzz/h_MHz": {"HSE06": -0.48, "DD-PBE0": -0.5, "r²SCAN": -0.41, "PBEsol": -0.26}, "η_in_HSE06": 0.26}, {"nucleus": "¹⁴N", "count": 2, "place_Å": "-1.85 -0.41 3.44", "from_the_nearest_atom_with_the_most_spin_Å": 3.88, "neighbours": "3 B at 1.45 Å", "spin_on_each_atom": {"HSE06": 0.003, "DD-PBE0": 0.003, "r²SCAN": 0.003, "PBEsol": 0.003}, "spin_in_its_sphere_in_HSE06": {"p": 0.001}, "isotropic_a_MHz": {"HSE06": 0.78, "DD-PBE0": 0.78, "r²SCAN": 0.84, "PBEsol": 1.01}, "core's_part_of_a_in_HSE06_MHz": -0.04, "axial_b_MHz": {"HSE06": 0.18, "DD-PBE0": 0.18, "r²SCAN": 0.2, "PBEsol": 0.17}, "principal_values_in_HSE06_MHz": [1.15, 0.6, 0.59], "axis_of_b_in_HSE06": "-0.70 0.01 0.71", "quadrupole_coupling_eQVzz/h_MHz": {"HSE06": -0.05, "DD-PBE0": -0.06, "r²SCAN": -0.06, "PBEsol": -0.13}}, {"nucleus": "¹⁴N", "count": 2, "place_Å": "-0.60 -2.58 3.44", "from_the_nearest_atom_with_the_most_spin_Å": 3.9, "neighbours": "3 B at 1.45 Å", "spin_on_each_atom": {"HSE06": 0.002, "DD-PBE0": 0.002, "r²SCAN": 0.002, "PBEsol": 0.002}, "spin_in_its_sphere_in_HSE06": {"p": 0.001}, "isotropic_a_MHz": {"HSE06": 0.61, "DD-PBE0": 0.61, "r²SCAN": 0.64, "PBEsol": 0.83}, "core's_part_of_a_in_HSE06_MHz": -0.03, "axial_b_MHz": {"HSE06": 0.17, "DD-PBE0": 0.17, "r²SCAN": 0.17, "PBEsol": 0.16}, "principal_values_in_HSE06_MHz": [0.94, 0.45, 0.44], "axis_of_b_in_HSE06": "-0.29 -0.67 0.69", "quadrupole_coupling_eQVzz/h_MHz": {"HSE06": -0.05, "DD-PBE0": -0.06, "r²SCAN": -0.05, "PBEsol": 0.22}}, {"nucleus": "¹⁴N", "count": 2, "place_Å": "0.63 -3.24 0.07", "from_the_nearest_atom_with_the_most_spin_Å": 2.89, "neighbours": "3 B at 1.42 to 1.46 Å", "spin_on_each_atom": {"HSE06": 0.003, "DD-PBE0": 0.003, "r²SCAN": 0.002, "PBEsol": 0.004}, "spin_in_its_sphere_in_HSE06": {"p": 0.001}, "isotropic_a_MHz": {"HSE06": 0.29, "DD-PBE0": 0.29, "r²SCAN": 0.32, "PBEsol": 0.47}, "core's_part_of_a_in_HSE06_MHz": -0.09, "axial_b_MHz": {"HSE06": -0.13, "DD-PBE0": -0.13, "r²SCAN": -0.13, "PBEsol": -0.15}, "principal_values_in_HSE06_MHz": [0.51, 0.35, 0.03], "axis_of_b_in_HSE06": "0.99 0.04 -0.14", "quadrupole_coupling_eQVzz/h_MHz": {"HSE06": 0.32, "DD-PBE0": 0.33, "r²SCAN": 0.29, "PBEsol": 0.19}, "η_in_HSE06": 0.84}], "agreement_between_methods": {"about": "Each is against HSE06. The overlap is 1 − Σ|s − s′|/Σ(|s| + |s′|) over all atoms, and is 1 where their spins are the same. The counts and the mean are over the shells above that have a principal value of 5 MHz or more in HSE06, and the mean is of the changes' sizes, in the principal value whose axis lies nearest to that of HSE06's largest. DD-PBE0 has nearly HSE06's share of exact exchange in this host, so their agreement is little test.", "DD-PBE0": {"overlap_of_the_atoms'_spins": 1.0, "shells_with_the_same_sign_of_a": "4 of 4", "same_strongest_shell": true, "mean_change_in_the_largest_principal_value_percent": 0}, "r²SCAN": {"overlap_of_the_atoms'_spins": 0.99, "shells_with_the_same_sign_of_a": "4 of 4", "same_strongest_shell": true, "mean_change_in_the_largest_principal_value_percent": 11}, "PBEsol": {"overlap_of_the_atoms'_spins": 0.95, "shells_with_the_same_sign_of_a": "4 of 4", "same_strongest_shell": true, "mean_change_in_the_largest_principal_value_percent": 4}}, "host_crystal": {"space_group": "P6_3/mmc", "primitive_cell_Å": ["2.5040 0.0000 0.0000", "-1.2520 2.1685 0.0000", "0.0000 0.0000 6.6610"], "supercell_matrix": [[-2, 3, -1], [-2, 3, 1], [5, 3, -1]], "nearest_image_Å": 12.8}, "run_times": ["a rough start in PBEsol or PBEsol+U, an HSE06 relaxation, and the couplings in HSE06 and then in the three other methods, in VASP (168 atoms): 1,333 s on 16 vCPUs (AMD EPYC)."]}